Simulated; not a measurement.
{"formula": "Eu3Zn2Sb3O14", "space_group": "R-3m", "property": "electric field gradients and quadrupole couplings", "method": {"name": "r²SCAN", "program": "dft", "known_error": "In our tests on 74 crystals, none a known magnet or with a U, 83 quadrupole couplings lay typically 10% from the measured ones, but small ones can be far off, and in four salts with nearly degenerate d orbitals Fe's Mössbauer splittings were mostly 1.6 to 3 times too large."}, "notes": ["The gradients are for atoms at rest. Vzz is the tensor's principal value of largest size. A coupling is the size of eQVzz/h, for the isotope's tabulated quadrupole moment Q (Stone, IAEA, INDC(NDS)-0833, 2021). A site's number counts its element's sites in the structure's order.", "Spin–orbit coupling is left out, which can move the gradients at and beside Eu and Sb. In our tests it moved some heavy elements' by next to nothing, and Bi's in Bi₂Se₃ by over half.", "The gradients are those of the magnetic state, whose order, uneven filling of the orbitals or slight distortion can give a site a gradient or an asymmetry that the structure's symmetry forbids. Where it makes a site's atoms differ, the largest is given. An NQR line leaves out the hyperfine field of that order, which would split it.", "The remaining notes are on the crystal's structure and ground state.", "r²SCAN puts Eu's filled 4f levels too high, which narrows the gap of a compound of divalent Eu or closes it, and its volume can be 5% too small. It also binds trivalent Eu too weakly, by about 0.6 eV for each Eu atom beyond its usual error, in our test against measurement.", "Beside the open 4f shell of trivalent Ce, Eu or Yb, the gap in r²SCAN usually opens at the 4f levels, and was 4 to 8 times too narrow in our tests on five oxides.", "r²SCAN can choose the wrong magnetic order, or give one to a crystal that really has none."], "caution": "The crystal's structure or ground state is in some doubt; see the notes after the results.", "structure": {"cell": {"a": 7.431, "c": 17.205}, "sites": [["Eu", "9d", 0.5, 0, 0.5], ["Zn", "3a", 0, 0, 0], ["Zn", "3b", 0, 0, 0.5], ["Sb", "9e", 0.5, 0, 0], ["O", "6c", 0, 0, 0.1111], ["O", "18h", 0.132, 0.868, 0.6878], ["O", "18h", 0.1469, 0.8531, 0.445]], "relaxed_in": "r²SCAN", "starting_structure": "a guess, made by putting other elements into another crystal's structure, and relaxing or resizing it with learned potentials"}, "values": {"sites": {"Eu": {"Vzz_1e21_V_per_m2": null}, "Zn1": {"Vzz_1e21_V_per_m2": -14.6, "asymmetry": 0.0, "isotope": "67Zn", "quadrupole_coupling_size_MHz": 43.0, "highest_NQR_line_MHz": 12.9}, "Zn2": {"Vzz_1e21_V_per_m2": 4.81, "asymmetry": 0.0, "isotope": "67Zn", "quadrupole_coupling_size_MHz": 14.2, "highest_NQR_line_MHz": 4.26}, "Sb": {"Vzz_1e21_V_per_m2": -14.7, "asymmetry": 0.09, "Vzz_axis": "along c (towards a neighbouring O)", "isotope": "121Sb", "quadrupole_coupling_size_MHz": 193, "highest_NQR_line_MHz": 57.9}, "O1": {"Vzz_1e21_V_per_m2": 5.06, "asymmetry": 0.0, "isotope": "17O", "quadrupole_coupling_size_MHz": 3.14, "highest_NQR_line_MHz": 0.941}, "O2": {"Vzz_1e21_V_per_m2": 8.56, "asymmetry": 0.71, "isotope": "17O", "quadrupole_coupling_size_MHz": 5.3, "highest_NQR_line_MHz": 1.47}, "O3": {"Vzz_1e21_V_per_m2": 7.36, "asymmetry": 0.54, "isotope": "17O", "quadrupole_coupling_size_MHz": 4.56, "highest_NQR_line_MHz": 1.3}}}, "ground_state": {"method": "r²SCAN", "program": "dft", "energy_above_hull_meV_per_atom": 0, "magnetic_order": "ferromagnetic", "kind_of_order_is_decided_in_this_method": false}, "notes_on_the_results": {"notes": ["In 10²¹ V/m², Vzz comes out as +7.56 (asymmetry 0.50) at Eu. That isn't given as a value, since the f shell isn't half full, and this calculation can't be relied on for which of its orbitals are filled.", "Among the atoms of Sb, Vzz lies along 3 different directions.", "By Löwdin's projections, Sb's p orbital along the axis of Vzz holds 0.59 electrons, and the two across it 0.59 each on average. These counts move charge from anions to cations, so they compare only between sites with like neighbours, and to about 0.03 electron. In our tests an imbalance of under 0.2 electron followed the gradient poorly.", "The remaining notes are on the crystal's structure and ground state.", "Its Eu has a moment of about 6 μB, which marks it as trivalent, or nearly so. The real trivalent ion has no moment in its ground state, since its orbital moment, which is left out here, cancels its spin. r²SCAN also puts its one empty majority-spin 4f level at or just above the Fermi level, which closes any real gap or makes it far too narrow.", "The magnetic order is undecided, since the lowest states are too close to rank with confidence.", "The gap depends on the order: in r²SCAN and on the same k-points, another state, with opposed spins and no net moment, has a gap that is 0.10 eV wider."]}, "run_times": {"this_property": ["r²SCAN single point with electric field gradients (22 atoms, 196 k-points, spin-polarised): 33 s on 16 vCPUs (Intel Xeon).", "r²SCAN single point (22 atoms, 196 k-points, spin-polarised): 92 s on 16 vCPUs (Intel Xeon).", "Together these used 33 vCPU-minutes."]}}